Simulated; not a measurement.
{"material": "amorphous SiO₂/largely crystalline HfO₂ with an oxide layer of 75% B and 25% Lu", "family": "dipole layers between amorphous silica and largely crystalline hafnia", "design": {"dopant": "Lu", "codopant": "B", "share": 75}, "added_cations_1e14_per_cm2": {"B": 5.44, "Lu": 1.81}, "method": "Learned potentials made this structure. NEP89 quenched the two films, and PET-MAD relaxed them, and then, with every mass set to 25 u, melted the middle of the stack at 5000 K, held it at 3200 K for 4.5 ps, cooled it to 1400 K in 9 ps and then to 100 K, and relaxed it. r²SCAN at 500 eV (PAW, Γ point, dipole correction) then relaxed it for up to 12 steps, towards 0.12 eV/Å. Atoms tagged 0 stayed where the potentials put them, and those tagged 2 moved as one body. The undoped stacks' and crystalline oxides' values were calculated beforehand in the DFT code, with the same PAW files. A threshold shift is the vacuum step of a blank, which is the same stack with a layer of HfO₂, less this stack's.", "check_against_measurements": "This method missed its check: for six elements, differences between mean shifts were 0.32 V off, where 0.25 was allowed and predicting no change gives 0.44. That supports a large change's direction, and not its size. The other quantities are unchecked. No measured shift was compared for B. No measured shift was compared for Lu.", "limits": "There is no silicon channel, gate metal or fixed charge, and the layer was put at the interface by hand. The potentials have no explicit long-range electrostatics. PET-MAD's energies favour large dipoles more than r²SCAN's do, so it probably exaggerates differences between layers. The slab's free faces can set its gap. The melt's height is fixed by an assumed volume for each oxide, which the added thickness mostly repeats.", "note": "This is one small glass. Its step scatters from glass to glass by 0.6 to 1.2 V, depending on the layer, so only the mean of many is a prediction. A state's shares are as the DFT code divides it among the atoms, and another division would give other shares.", "zero_of_the_shifts": "The blank only adds HfO₂ to HfO₂, which should shift nothing, yet its vacuum step lies 0.26 ± 0.05 V from that of the stack with no layer, for an unknown cause. So the zero of these shifts is unsure by about that much, and those from the blank were mostly more negative than the measured ones. This layer's mean shift is negative from the blank and positive from the stack with no layer, so the calculation doesn't show which way it moves a threshold.", "threshold_shift_of_all_cells_V": {"mean": -0.133, "standard_error": 0.079, "cells": 128, "mean_from_the_stack_with_no_layer": 0.132}, "r2SCAN": {"vacuum_step_hafnia_less_silica_eV": -1.356, "slab_gap_eV": 4.134, "highest_filled_state_shares": {"O": 0.93, "Si": 0.0, "Hf": 0.03, "B": 0.0, "Lu": 0.04}, "lowest_empty_state_shares": {"O": 0.39, "Si": 0.0, "Hf": 0.61, "B": 0.0, "Lu": 0.0}, "threshold_shift_V": 0.126, "largest_force_left_eV_per_angstrom": 0.109, "dopants": {"B": {"effective_coordination_number": 2.79, "oxygen_bond_angstrom": 1.357, "share_of_its_oxygens_on_Si": 0.06, "share_of_its_oxygens_on_Hf": 0.69}, "Lu": {"effective_coordination_number": 5.53, "oxygen_bond_angstrom": 2.236, "share_of_its_oxygens_on_Si": 0.1, "share_of_its_oxygens_on_Hf": 0.6}}, "Si_O_Si_bridges": 47, "oxygens_on_one_Si": 2, "O_O_bonds": 0}, "structure_from_the_learned_potentials": {"cell_angstrom": [10.5, 10.5, 29.0], "elements": "O Si O O Si Si O O O O O Si O Si O Si O O Si O O O O Si Si O Si O Si O Si O O O Si Si O O Si O O O Si O Si O Si Si Si O O O Si Si O O O Si O O O O O O O Si O O O O O O O O O Hf Hf O O O O O O O O Hf O O O O O O O Hf O O O O O O Hf Hf O O O O Hf O Hf Hf O O O Hf Hf O O O O Hf O O O Hf O Hf O O O Hf Hf Hf O Hf O Hf O Hf Hf Hf Hf O O Hf B O Lu O O B B B O B O O O O Lu O O O B O", "tags": "10000011001001100010110110111100101010111001000100110000111000100000101021221112222212211222121221111221111112211112122111212222222222111122111111111111111111111111", "positions_angstrom": [[8.43, 9.467, 9.734], [5.124, 1.172, 6.339], [5.323, 3.706, 8.677], [8.865, 1.651, 6.042], [7.66, 2.62, 6.561], [10.136, 1.412, 7.012], [7.645, 1.905, 12.352], [3.672, 0.568, 10.461], [8.237, 4.099, 6.308], [4.528, 6.225, 8.683], [0.427, 8.465, 12.446], [8.641, 9.618, 8.169], [7.549, 8.554, 5.317], [3.467, 1.095, 11.99], [2.935, 2.613, 11.999], [0.167, 6.698, 8.703], [8.772, 8.165, 7.467], [3.753, 8.69, 9.144], [2.901, 9.989, 9.526], [9.89, 0.076, 7.89], [9.029, 3.674, 10.388], [4.987, 1.113, 12.622], [0.75, 8.021, 7.907], [9.878, 7.38, 11.763], [1.901, 9.118, 12.142], [2.434, 0.303, 8.203], [7.366, 8.766, 10.734], [4.292, 2.866, 15.142], [2.26, 3.735, 11.041], [3.359, 4.45, 10.12], [5.025, 7.752, 8.728], [9.002, 6.321, 5.498], [6.151, 1.765, 10.361], [10.246, 2.674, 8.041], [8.963, 2.592, 11.683], [6.013, 2.256, 8.874], [2.327, 0.131, 12.678], [3.163, 4.462, 7.28], [10.194, 2.721, 9.67], [1.483, 4.728, 12.041], [6.708, 9.954, 11.62], [3.552, 1.296, 5.959], [1.809, 5.321, 6.977], [1.677, 1.419, 15.523], [9.44, 5.14, 6.527], [1.423, 5.681, 8.53], [2.34, 0.419, 6.593], [0.208, 4.7, 13.059], [8.935, 7.883, 5.858], [7.305, 10.165, 7.444], [1.812, 9.306, 10.523], [9.782, 3.356, 12.854], [4.047, 4.688, 8.672], [1.264, 8.144, 6.358], [5.156, 1.198, 7.977], [0.493, 4.634, 6.257], [6.219, 7.984, 9.863], [6.381, 1.029, 11.773], [9.8, 1.495, 10.741], [9.471, 5.82, 8.004], [0.996, 1.225, 6.187], [10.416, 8.448, 5.454], [9.886, 6.07, 12.724], [2.024, 6.709, 6.111], [6.22, 2.295, 5.849], [6.49, 9.203, 6.396], [7.465, 2.416, 8.165], [5.609, 8.139, 7.252], [10.339, 7.034, 10.236], [2.268, 9.375, 6.07], [1.218, 3.084, 10.01], [5.518, 10.246, 5.662], [4.349, 5.074, 23.633], [2.931, 8.653, 19.955], [6.833, 10.323, 21.865], [8.308, 3.324, 23.252], [9.107, 6.706, 19.507], [7.551, 6.91, 18.04], [0.125, 6.863, 18.222], [1.584, 3.32, 21.866], [4.351, 8.572, 23.629], [6.83, 3.325, 21.87], [9.556, 3.332, 21.665], [4.352, 1.573, 23.63], [8.857, 4.82, 16.541], [5.718, 5.074, 22.16], [4.309, 10.326, 21.672], [5.254, 10.432, 18.198], [4.828, 7.409, 14.301], [1.584, 6.82, 21.868], [1.909, 1.568, 23.68], [9.603, 1.576, 23.618], [8.009, 1.437, 19.813], [0.47, 5.071, 22.151], [0.212, 8.756, 20.077], [7.163, 8.575, 23.681], [1.908, 5.068, 23.681], [0.161, 1.869, 19.859], [2.546, 10.219, 17.953], [5.416, 1.672, 19.954], [2.375, 10.238, 15.968], [0.473, 8.57, 22.149], [4.305, 6.826, 21.674], [5.448, 5.174, 20.096], [7.824, 10.31, 17.879], [0.418, 3.858, 17.308], [6.646, 1.431, 18.197], [2.882, 1.877, 19.861], [6.588, 8.717, 18.137], [0.474, 1.57, 22.148], [7.164, 1.573, 23.68], [5.49, 8.225, 19.787], [1.158, 8.602, 16.192], [9.24, 10.232, 19.447], [4.447, 3.502, 19.415], [1.909, 8.572, 23.68], [2.576, 5.61, 16.223], [6.832, 6.823, 21.87], [1.586, 10.321, 21.863], [1.551, 3.393, 19.214], [8.831, 2.746, 17.703], [4.619, 5.704, 17.714], [9.602, 5.076, 23.626], [8.979, 3.203, 19.745], [9.604, 8.572, 23.621], [8.309, 6.822, 23.253], [4.304, 3.329, 21.675], [9.556, 6.825, 21.664], [7.162, 5.073, 23.683], [3.054, 3.32, 23.259], [8.31, 10.322, 23.25], [5.721, 1.573, 22.158], [9.559, 10.324, 21.664], [3.056, 10.32, 23.256], [8.191, 8.58, 19.72], [6.852, 5.213, 17.325], [3.693, 9.447, 14.776], [4.079, 6.712, 19.643], [3.056, 6.82, 23.259], [5.722, 8.574, 22.158], [3.788, 0.095, 19.605], [8.107, 4.942, 19.339], [0.124, 4.739, 19.998], [1.477, 8.498, 18.546], [9.533, 3.756, 17.114], [3.039, 3.248, 17.809], [0.175, 6.179, 16.148], [10.284, 9.651, 17.699], [6.269, 1.622, 16.081], [5.294, 2.25, 15.575], [3.888, 8.356, 13.979], [5.623, 7.232, 15.446], [0.701, 4.706, 14.589], [10.264, 8.816, 16.566], [2.872, 4.869, 19.816], [2.903, 7.144, 17.956], [8.32, 7.868, 11.697], [9.406, 8.005, 16.0], [2.26, 3.434, 15.805], [5.713, 8.186, 16.424], [3.075, 8.184, 12.835], [6.049, 3.419, 18.062], [3.38, 6.086, 17.171], [6.27, 6.024, 15.624]]}, "structure_after_r2SCAN": {"cell_angstrom": [10.5, 10.5, 29.0], "elements": "O Si O O Si Si O O O O O Si O Si O Si O O Si O O O O Si Si O Si O Si O Si O O O Si Si O O Si O O O Si O Si O Si Si Si O O O Si Si O O O Si O O O O O O O Si O O O O O O O O O Hf Hf O O O O O O O O Hf O O O O O O O Hf O O O O O O Hf Hf O O O O Hf O Hf Hf O O O Hf Hf O O O O Hf O O O Hf O Hf O O O Hf Hf Hf O Hf O Hf O Hf Hf Hf Hf O O Hf B O Lu O O B B B O B O O O O Lu O O O B O", "tags": "10000011001001100010110110111100101010111001000100110000111000100000101021221112222212211222121221111221111112211112122111212222222222111122111111111111111111111111", "positions_angstrom": [[8.397, 9.492, 9.733], [5.124, 1.172, 6.339], [5.323, 3.706, 8.677], [8.865, 1.651, 6.042], [7.66, 2.62, 6.561], [10.136, 1.412, 7.012], [7.588, 1.895, 12.345], [3.65, 0.542, 10.463], [8.237, 4.099, 6.308], [4.528, 6.225, 8.683], [0.301, 8.535, 12.387], [8.641, 9.618, 8.169], [7.549, 8.554, 5.317], [3.402, 1.106, 11.967], [2.909, 2.632, 11.969], [0.167, 6.698, 8.703], [8.772, 8.165, 7.467], [3.753, 8.69, 9.144], [2.883, 9.978, 9.511], [9.89, 0.076, 7.89], [8.967, 3.649, 10.35], [4.914, 1.115, 12.629], [0.75, 8.021, 7.907], [9.79, 7.42, 11.717], [1.772, 9.17, 12.054], [2.434, 0.303, 8.203], [7.315, 8.796, 10.717], [4.082, 3.29, 14.899], [2.221, 3.746, 11.021], [3.326, 4.449, 10.101], [5.025, 7.752, 8.728], [9.002, 6.321, 5.498], [6.107, 1.772, 10.364], [10.246, 2.674, 8.041], [8.893, 2.571, 11.647], [6.013, 2.256, 8.874], [2.204, 0.176, 12.608], [3.163, 4.462, 7.28], [10.159, 2.709, 9.666], [1.409, 4.738, 12.002], [6.635, 9.965, 11.604], [3.552, 1.296, 5.959], [1.809, 5.321, 6.977], [1.642, 1.619, 15.259], [9.44, 5.14, 6.527], [1.423, 5.681, 8.53], [2.34, 0.419, 6.593], [0.097, 4.723, 12.967], [8.935, 7.883, 5.858], [7.305, 10.165, 7.444], [1.717, 9.341, 10.44], [9.703, 3.366, 12.798], [4.047, 4.688, 8.672], [1.264, 8.144, 6.358], [5.156, 1.198, 7.977], [0.493, 4.634, 6.257], [6.199, 7.99, 9.852], [6.31, 1.033, 11.779], [9.754, 1.478, 10.727], [9.471, 5.82, 8.004], [0.996, 1.225, 6.187], [10.416, 8.448, 5.454], [9.789, 6.097, 12.65], [2.024, 6.709, 6.111], [6.22, 2.295, 5.849], [6.49, 9.203, 6.396], [7.465, 2.416, 8.165], [5.609, 8.139, 7.252], [10.296, 7.056, 10.215], [2.268, 9.375, 6.07], [1.18, 3.066, 10.012], [5.518, 10.246, 5.662], [3.921, 5.304, 23.428], [2.514, 8.882, 19.78], [6.405, 10.553, 21.66], [7.88, 3.553, 23.047], [8.797, 6.948, 19.29], [7.275, 7.139, 17.847], [-0.173, 7.068, 17.992], [1.155, 3.55, 21.662], [3.923, 8.802, 23.425], [6.402, 3.554, 21.665], [9.127, 3.562, 21.46], [3.923, 1.803, 23.425], [8.619, 5.048, 16.386], [5.29, 5.304, 21.955], [3.88, 10.555, 21.468], [4.85, 10.622, 17.966], [4.701, 7.473, 14.098], [1.155, 7.05, 21.664], [1.481, 1.798, 23.475], [9.175, 1.805, 23.414], [7.589, 1.645, 19.599], [0.042, 5.3, 21.947], [-0.2, 8.948, 19.857], [6.735, 8.804, 23.476], [1.48, 5.298, 23.477], [-0.257, 2.09, 19.68], [2.153, 10.465, 17.767], [4.995, 1.859, 19.75], [2.177, 10.401, 15.767], [0.045, 8.799, 21.944], [3.876, 7.055, 21.469], [5.061, 5.403, 19.893], [7.436, 10.528, 17.661], [0.132, 3.976, 17.15], [6.228, 1.614, 17.986], [2.461, 2.086, 19.699], [6.24, 8.908, 17.955], [0.045, 1.799, 21.944], [6.736, 1.802, 23.475], [5.1, 8.447, 19.589], [0.826, 8.897, 15.962], [8.851, 10.455, 19.225], [4.074, 3.718, 19.238], [1.481, 8.801, 23.475], [2.246, 5.87, 16.065], [6.404, 7.053, 21.665], [1.158, 10.551, 21.659], [1.168, 3.61, 19.043], [8.486, 2.972, 17.508], [4.301, 5.968, 17.519], [9.174, 5.306, 23.421], [8.553, 3.398, 19.549], [9.175, 8.802, 23.416], [7.881, 7.051, 23.048], [3.875, 3.558, 21.47], [9.128, 7.054, 21.46], [6.733, 5.303, 23.478], [2.626, 3.549, 23.054], [7.881, 10.552, 23.045], [5.292, 1.802, 21.953], [9.131, 10.554, 21.46], [2.627, 10.549, 23.051], [7.802, 8.817, 19.524], [6.589, 5.393, 17.214], [3.463, 9.427, 14.675], [3.692, 6.938, 19.435], [2.627, 7.049, 23.054], [5.293, 8.804, 21.953], [3.387, 0.318, 19.405], [7.748, 5.179, 19.15], [-0.274, 4.974, 19.8], [1.113, 8.734, 18.338], [9.25, 3.952, 16.941], [2.741, 3.452, 17.664], [-0.119, 6.406, 15.92], [9.888, 9.841, 17.484], [5.906, 1.854, 15.865], [5.012, 2.582, 15.342], [3.722, 8.387, 13.839], [5.462, 7.339, 15.263], [0.499, 4.794, 14.51], [9.929, 9.048, 16.321], [2.482, 5.113, 19.597], [2.634, 7.49, 17.703], [8.234, 7.876, 11.676], [9.11, 8.202, 15.739], [2.042, 3.664, 15.668], [5.505, 8.325, 16.209], [2.938, 8.214, 12.685], [5.715, 3.617, 17.917], [3.08, 6.383, 16.97], [6.1, 6.14, 15.471]]}, "run_times": ["melt and quench of 2 cells with the learned potential PET-MAD, 64 runs (164 atoms): 1,990 to 3,538 s each on 4 vCPUs (AMD EPYC, Intel Xeon).", "r²SCAN relaxation, 128 runs (164 atoms): 103 to 1,039 s each on 16 vCPUs (AMD EPYC, Intel Xeon).", "HSE06 single point, 4 runs (164 atoms): 439 to 869 s each on 16 vCPUs (AMD EPYC, Intel Xeon)."]}